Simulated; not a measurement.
{"formula": "Y2Cu2Bi", "space_group": "P4/mbm", "property": "Bader charges", "method": {"name": "r²SCAN, with Bader's analysis of the density", "program": "our DFT code", "known_error": "In our tests on over 100 crystals, our DFT code's and VASP's mean charges of an element differed by 0.01 e in the median, and by about 0.3 e at most, in perchlorates, where our DFT code's match a calculation with all the electrons."}, "notes": ["A Bader charge is not an oxidation state: in a salt it's usually smaller, and in an alloy it also counts how the atoms share the space.", "Our own script averages the atoms' charges, and gives any maximum of the density on a bond between two like atoms of a non-metal or metalloid to those atoms.", "Electrons between the atoms, as in an electride, count as an atom's unless the density has a maximum there.", "The values leave out spin–orbit coupling."], "structure": {"cell": {"a": 7.335, "c": 4.081}, "sites": [["Y", "4g", 0.1699, 0.6699, 0], ["Cu", "4h", 0.3826, 0.8826, 0.5], ["Bi", "2b", 0, 0, 0.5]], "relaxed_in": "r²SCAN", "starting_structure": "a calculated one from the Alexandria database"}, "values": {"mean_charges_e": {"Y": 1.6, "Cu": -1.08, "Bi": -1.04}, "mean_basin_volumes_Å3": {"Y": 16.7, "Cu": 21.2, "Bi": 33.9}}, "ground_state": {"method": "r²SCAN", "program": "our DFT code", "energy_above_hull_meV_per_atom": 122, "magnetic_order": "none"}, "run_times": {"this_property": ["Our DFT code, r²SCAN single point with Bader charges (10 atoms, 384 k-points): 32 s on 4 vCPUs (Intel Xeon)."]}}